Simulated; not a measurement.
{"formula": "Sb", "space_group": "R-3m", "property": "the elastic constants, and the bulk, shear and Young's moduli", "method": {"name": "small strains, starting from the crystal as relaxed in SCAN", "program": "VASP 6.6.1", "run_in": "SCAN", "as_run": ["VASP strained the relaxed crystal, in SCAN."], "by_quantity": ["bulk modulus: SCAN, Hill's mean"], "in_general": "The cell is strained slightly along each independent direction, its atoms are relaxed, and the elastic constants are read from the stresses, in the ground state's own method and magnetic order. The moduli are Hill's means for a dense polycrystal at 0 K. They say how a perfect crystal gives at first, and nothing of when it yields or breaks. Our DFT code, VASP or ABINIT gives the forces and stresses, and our own scripts fit the constants to them. Outside our DFT code they also relax the atoms, and they correct VASP's stress for its cutoff."}, "notes": ["VASP strained the relaxed crystal, in SCAN."], "caution": "Some of these results are doubtful; see the notes after them.", "values": {"bulk_modulus_in_GPa": 51, "shear_modulus_in_GPa": 31, "Young's_modulus_in_GPa": 78}, "structure": {"cell": {"a": 4.341, "c": 10.896}, "sites": [["Sb", "6c", 0, 0, 0.2388]], "relaxed_in": "SCAN", "starting_structure": "a measured one from the Crystallography Open Database"}, "notes_on_the_results": {"notes": ["Elastic constants in GPa (atoms relaxed under strains of about 2%, x along a and y in the plane of a and b): C₁₁ = 114, C₁₂ = 25.4, C₁₃ = 36.3, C₃₃ = 56.7, C₄₄ = 39.7, C₁₄ = −22.9.", "A polycrystal, by Hill's mean: bulk modulus 51.3 GPa, shear modulus 31.4 GPa, Young's modulus 78.2 GPa, Poisson's ratio 0.25. The crystal is so anisotropic that the mean is only a rough guide, since Reuss's and Voigt's bounds put the shear modulus between 25.5 and 37.3 GPa.", "The constants are rough, as the different strains' results disagree by up to 7 GPa.", "A strain moves atoms by up to 0.09 Å, so a constant may depend on the strain's size."], "on_the_method": {"caveats": ["The constants are rough, as the different strains' results disagree by up to 7 GPa."]}}, "run_times": {"this_calculation": ["The learned potential PET-OMat, finite-difference Hessian to precondition DFT's relaxation, 5 runs (2 atoms): 7 s each on 4 vCPUs (AMD EPYC), summing to 35 s.", "VASP, SCAN relaxation in a fixed cell for the elastic constants, 4 runs (2 atoms, 19×19×19 k-mesh): from 11 min (3 steps) to 46 min (12 steps) on 32 vCPUs (AMD EPYC), summing to 96 min.", "VASP, SCAN relaxation in a fixed cell for the elastic constants (2 atoms, 19×19×19 k-mesh, 3 steps): 8.8 min on 16 vCPUs (AMD EPYC).", "VASP, SCAN single point for the elastic constants (2 atoms, 19×19×19 k-mesh): 3.2 min on 16 vCPUs (AMD EPYC).", "Together these used 55 vCPU-hours."]}}